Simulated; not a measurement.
{"formula": "Ba2CuTaO6", "space_group": "Fm-3m", "property": "phonon spectrum", "method": {"name": "harmonic phonons by finite displacements in r²SCAN", "program": "The DFT code for the forces and phonopy 4.13 for the interpolation, with our own scripts for the force constants and sums", "known_error": "In our tests of r²SCAN on magnetic insulators, mostly with a U, the highest optical frequency at Γ, without any longitudinal shift, was typically 1% from the measured one and at worst 35% (17 crystals), and the entropy, which lacks the spins' part, up to 22% too low (4)."}, "notes": ["The force constants are from frozen waves at 4 distinct wavevectors, on a superlattice that is at least 11 Å across.", "Its magnetic state has less symmetry than its space group, as has any distortion that comes with it, which can split modes, and where it makes two kinds of one named point, the softer is listed.", "The LO–TO splitting is from Born charges and ε∞ found by perturbation theory with PBEsol+U, on the crystal as relaxed in PBEsol+U, with a U of 7 eV on Cu, so the longitudinal modes and the highest frequency are less sure than the rest.", "The sums over the modes are given whether or not the crystal survives to each temperature, and leave out anharmonicity, thermal expansion and the spins' part.", "An instability between the calculated wavevectors could be missed, as could a weak one to a uniform strain.", "The Debye temperature is that of a Debye spectrum with the same mean frequency, and can lie far from the usual one, which rests on the sound waves.", "The dispersion's lines are in the reciprocal axes of the conventional cell, and run from Γ up to the wave that doubles the primitive cell. A point with * is interpolated, which is least sure for the lowest branches, and can make a real mode imaginary. At ζ = 0 the longitudinal modes have their shift for that direction. The moments make some equivalent directions unlike. Each line is only one of those, and its indices don't say which.", "The values leave out spin–orbit coupling.", "The remaining notes are on the crystal's structure and ground state.", "r²SCAN can choose the wrong magnetic order, or give one to a crystal that really has none."], "caution": "The crystal's structure or ground state is in some doubt; see the notes after the results.", "structure": {"cell": {"a": 8.064}, "sites": [["Ba", "8c", 0.25, 0.25, 0.25], ["Cu", "4a", 0, 0, 0], ["Ta", "4b", 0.5, 0.5, 0.5], ["O", "24e", 0.253, 0, 0]], "relaxed_in": "r²SCAN", "starting_structure": "a calculated one from the Alexandria database"}, "values": {"has_imaginary_modes": false, "highest_frequency_cm-1": 754, "optical_frequencies_at_gamma_cm-1": [130, 130, 130, 145, 145, 145, 167, 167, 167, 245, 247, 247, 252, 253, 253, 288, 288, 288, 400, 400, 400, 493, 494, 494, 522, 522, 754], "frequencies_at_zone_boundary_cm-1": {"L": [81, 81, 102, 110, 110, 121, 162, 162, 176, 194, 194, 228, 229, 249, 277, 277, 278, 278, 339, 339, 374, 374, 412, 429, 476, 476, 547, 547, 588, 741], "X": [93, 93, 105, 106, 106, 146, 146, 151, 156, 189, 202, 225, 225, 278, 280, 287, 287, 313, 335, 335, 348, 348, 421, 444, 449, 473, 473, 526, 647, 719]}, "dispersion_cm-1": {"(ζ, 0, 0)": {"ζ = 0": [0, 0, 0, 130, 130, 130, 145, 145, 146, 167, 167, 167, 246, 247, 250, 252, 253, 288, 288, 288, 338, 400, 400, 400, 493, 494, 522, 522, 544, 754], "ζ = 1/2*": [73, 73, 97, 116, 116, 118, 148, 148, 160, 178, 207, 207, 216, 262, 263, 268, 269, 299, 299, 301, 386, 387, 387, 422, 486, 487, 488, 529, 606, 743], "ζ = 1": [93, 93, 105, 106, 106, 146, 146, 151, 156, 189, 202, 225, 225, 278, 280, 287, 287, 313, 335, 335, 348, 348, 421, 444, 449, 473, 473, 526, 647, 719]}, "(ζ, ζ, 0)": {"ζ = 0": [0, 0, 0, 130, 130, 130, 145, 145, 146, 167, 167, 167, 247, 247, 250, 253, 253, 288, 288, 288, 338, 400, 400, 400, 493, 494, 522, 522, 543, 754], "ζ = 1/2*": [68, 89, 105, 108, 117, 128, 152, 162, 163, 194, 205, 218, 223, 258, 268, 271, 296, 305, 309, 329, 366, 380, 413, 426, 472, 480, 505, 543, 613, 736], "ζ = 1": [93, 93, 105, 106, 106, 146, 146, 151, 156, 189, 202, 225, 225, 278, 280, 287, 287, 313, 335, 335, 348, 348, 421, 444, 449, 473, 473, 526, 647, 719]}, "(ζ, ζ, ζ)": {"ζ = 0": [0, 0, 0, 130, 130, 130, 145, 145, 146, 167, 167, 167, 245, 247, 250, 252, 253, 288, 288, 288, 339, 400, 400, 400, 493, 494, 522, 522, 544, 754], "ζ = 1/4*": [54, 54, 99, 115, 122, 122, 147, 153, 153, 189, 189, 191, 245, 252, 252, 271, 272, 276, 307, 307, 376, 391, 392, 416, 483, 483, 536, 537, 564, 749], "ζ = 1/2": [81, 81, 102, 110, 110, 121, 162, 162, 176, 194, 194, 228, 229, 249, 277, 277, 278, 278, 339, 339, 374, 374, 412, 429, 476, 476, 547, 547, 588, 741]}}, "density_of_states": {"bin_width_cm-1": 40, "percent_of_modes": [0, 2, 14, 10, 9, 8, 9, 10, 6, 6, 6, 6, 4, 4, 1, 2, 1, 0, 3]}, "mean_frequency_cm-1": 296, "mean_frequency_by_element_cm-1": {"Ba": 120, "Cu": 222, "Ta": 172, "O": 387}, "debye_temperature_of_the_mean_frequency_K": 568, "widest_gap_cm-1": 72, "branch_groups": [{"branches": 29, "range_cm-1": [0, 647], "kinetic_energy_percent": {"O": 59, "Ba": 21, "Cu": 10, "Ta": 10}}, {"branches": 1, "range_cm-1": [719, 754], "kinetic_energy_percent": {"O": 100}}], "zero_point_energy_meV_per_atom": 55.0, "vibrational_free_energy_meV_per_atom": {"50 K": 55, "100 K": 53, "200 K": 42, "298 K": 23, "600 K": -75, "1000 K": -262}, "vibrational_entropy_J_per_K_mol_atoms": {"50 K": 1.5, "100 K": 5.9, "200 K": 15.2, "298 K": 22.8, "600 K": 38.4, "1000 K": 50.7}, "isochoric_heat_capacity_J_per_K_mol_atoms": {"50 K": 3.6, "100 K": 9.6, "200 K": 17.2, "298 K": 20.6, "600 K": 23.7, "1000 K": 24.5}, "isochoric_specific_heat_at_298_K_J_per_g_K": 0.335, "mean_on_site_force_constant_N_per_m": {"Ba": 129, "Cu": 199, "Ta": 401, "O": 161}, "rms_displacement_along_one_axis_at_298_K_Å": {"Ba": 0.07, "Cu": 0.06, "Ta": 0.054, "O": 0.078}, "rms_displacement_along_one_axis_at_0_K_Å": {"Ba": 0.033, "Cu": 0.036, "Ta": 0.026, "O": 0.057}}, "ground_state": {"method": "r²SCAN", "program": "dft", "energy_above_hull_meV_per_atom": 36, "magnetic_order": "antiferromagnetic"}, "notes_on_the_results": {"notes": ["The optical frequencies at Γ are without the shift of the longitudinal modes, which takes none above the highest.", "The zone's boundary is listed only where a wave doubles the cell. The softest mode there has 59% of its kinetic energy on Ba and 34% on Ta, and moves the atoms mostly across the wavevector.", "The forces are those of its calculated antiferromagnetic order at 0 K.", "The remaining notes are on the crystal's structure and ground state.", "Without a U, the gap in r²SCAN of a compound with moments on an open d shell can be several times too narrow."]}, "run_times": {"this_property": ["r²SCAN single point, 35 runs (spin-polarised): from 19 s (20 atoms, 256 k-points) to 4.0 min (40 atoms, 128 k-points) on 16 vCPUs (AMD EPYC), summing to 72 min.", "PBEsol+U single point, 8 runs (20 atoms, spin-polarised): from 14 s (32 k-points) to 31 s (196 k-points) on 4 vCPUs (AMD EPYC), summing to 3.0 min.", "PBEsol+U search for the lowest filling of the orbitals (20 atoms, 16 k-points, spin-polarised, light settings): 45 s on 4 vCPUs (AMD EPYC).", "PBEsol+U relaxation (20 atoms, 108 k-points, spin-polarised, 5 steps): 23 s on 16 vCPUs (AMD EPYC).", "PBEsol+U single point with band energies, 2 runs (20 atoms, 196 k-points, spin-polarised): 15 s (bands at 33 k-points) and 20 s (bands at 69 k-points) on 16 vCPUs (AMD EPYC).", "PBEsol+U DFPT permittivity and Born charges with their ground state (20 atoms, 196 k-points, further k-points of its own for the field's response, spin-polarised): 3.8 min on 16 vCPUs (AMD EPYC).", "phonopy, phonon spectrum and thermal properties from given force constants (10 atoms): 5 s on 4 vCPUs (AMD EPYC).", "phonopy, phonon density of states from given force constants (10 atoms): 3 s on 4 vCPUs (AMD EPYC).", "phonopy, phonon dispersion from given force constants (10 atoms): 2 s on 4 vCPUs (AMD EPYC).", "Together these used 21 vCPU-hours."]}}